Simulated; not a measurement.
{"formula": "BiSbTe3", "space_group": "P2_1/m", "property": "surface energy and band edges", "of": {"face": "(1 0 0)", "terminations": ["Sb0.5Te (out of SbTe), with Bi at 0.89 Å beneath it as cut", "0.5 Sb (out of SbTe), with Te at 1.45 Å, Te at 1.98 Å, SbTe at 3.46 Å and Bi at 4.35 Å beneath it as cut"]}, "method": {"name": "r²SCAN+rVV10 on a slab", "program": "dft"}, "notes": ["The cut shares one plane's atoms unevenly between the two sides, and a face that ends in a whole plane can have very different values.", "The cut breaks 6.2 Sb–Te (2.98 to 3.18 Å) and 2.1 Bi–Te (3.33 Å) bonds per nm², for the two new faces together.", "The slab's two sides differ, so its energy and stress are their means, and any pair of numbers is in the order of the terminations.", "The slab is bare and stoichiometric. A learned potential (PET-OMat) chose its cut.", "The values leave out spin–orbit coupling.", "The remaining notes are on the crystal's structure and ground state.", "The ground state's two gaps alone don't show whether spin–orbit coupling has inverted the bands.", "Without spin–orbit coupling, the gap in r²SCAN+rVV10 of a compound of Pb, Bi or Po can be far wider than the real one, as it is in PbTe and Bi₂Te₃.", "With spin–orbit coupling a gap in r²SCAN+rVV10 is usually too narrow, unless the bands are inverted, so it needn't be nearer the real one than the gap without."], "caution": "Some of these results are doubtful; see the notes after them.", "values": {"mean_surface_energy_J_per_m2": null, "ionisation_energy_eV": null, "electron_affinity_eV": null}, "structure": {"cell": {"a": 7.435, "b": 4.305, "c": 11.295, "beta": 100.95}, "sites": [["Bi", "2e", 0.1388, 0.25, 0.1425], ["Sb", "2e", 0.2649, 0.25, 0.5002], ["Te", "2e", 0.5365, 0.25, 0.3373], ["Te", "2e", 0.7418, 0.25, 0.0193], ["Te", "2e", 0.9635, 0.25, 0.6655]], "relaxed_in": "r²SCAN+rVV10", "starting_structure": "a calculated one from the Alexandria database", "slab": {"atoms": 60, "thickness_A": 21.9, "surface_cell": {"a": 8.61, "b": 11.3, "gamma": 90.0}}}, "ground_state": {"method": "r²SCAN+rVV10", "program": "dft", "energy_above_hull_meV_per_atom": 40, "magnetic_order": "none"}, "notes_on_the_results": {"notes": ["As cut, the slab has an electric field inside, from a polar cut or from charge that passes between its sides, and it wasn't relaxed. Another termination of this face needn't have one. Such a field tilts a slab's levels, and makes its energy depend on its thickness. So its figures are unreliable, and none is given as a value.", "The remaining notes are on the crystal's structure and ground state.", "Another structure of this formula, one from the Materials Project in space group R3m, lies 34 meV per atom below the crystal."], "on_the_method": {"known_error": "None applies, since it gives no value."}}, "run_times": {"this_property": ["The learned potential PET-OMat, first guess at the structure, which DFT may not use (10 atoms): 7 s on 4 vCPUs (AMD EPYC).", "The learned potential PET-OMat, screening and relaxations of candidate slabs, 3 runs (at most 128 atoms): from 62 s (1 face) to 3.8 min (14 faces) on 16 vCPUs (AMD EPYC), summing to 6.9 min.", "r²SCAN+rVV10 relaxation in a fixed cell, 6 runs (12 k-points, cell with vacuum): from 35 s (20 atoms, 7 steps) to 1.8 min (50 atoms, 8 steps) on 16 vCPUs (AMD EPYC), summing to 6.0 min.", "r²SCAN+rVV10 single point, 15 runs: from 8 s (10 atoms, 126 k-points) to 2.2 min (60 atoms, 35 k-points, cell with vacuum) on 16 vCPUs (AMD EPYC), summing to 11 min.", "r²SCAN+rVV10 single point, 4 runs: from 19 s (10 atoms, 105 k-points) to 30 s (20 atoms, 8 k-points, cell with vacuum) on 4 vCPUs (AMD EPYC), summing to 96 s.", "r²SCAN+rVV10 single point with band energies, 3 runs (bands at 21 k-points, cell with vacuum): from 45 s (30 atoms, 21 k-points) to 2.0 min (50 atoms, 14 k-points) on 16 vCPUs (AMD EPYC), summing to 3.6 min.", "r²SCAN+rVV10 single point with band energies, 2 runs (10 atoms, bands at 1 k-point): 13 s (50 k-points) and 16 s (70 k-points) on 4 vCPUs (AMD EPYC).", "HSE06 single point with band energies (10 atoms, 50 k-points, bands at 8 k-points): 46 s on 16 vCPUs (AMD EPYC).", "HSE06 single point, 3 runs (cell with vacuum): from 17 min (20 atoms, 8 k-points) to 50 min (30 atoms, 4 k-points) on 16 vCPUs (AMD EPYC), summing to 86 min.", "Together these used 31 vCPU-hours.", "These runs were for 5 cuts of its faces together."]}}